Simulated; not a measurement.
{"property": "capture of carriers at a defect's level", "host": "monoclinic HfO₂", "formula": "HfO2", "space_group": "P2_1/c", "defect": "S on a site of O next to an interstitial N", "symbol": "S_O–N_i", "level": "(-1/-2)", "lies_on": "site 2 of O's 2 kinds (3 Hf at a mean 2.08 Å in the crystal)", "method": "Every value is calculated by DFT, and not measured, in our plane-wave PAW DFT code. Each is under its method's name: the screened hybrid HSE06; DD-r²SCAN, which is r²SCAN with a share of 1/ε∞ = 0.22 of unscreened exact exchange; the middle-range hybrid HISS; or plain r²SCAN, whose gap is too narrow. The cell has 144 sites, on r²SCAN's lattice, with one mean-value k-point and smooth cutoffs centred on 510 eV (HSE06 and HISS) and 540 eV (DD-r²SCAN and r²SCAN). Each charge's start came from a search of many sites, shapes and spins in r²SCAN and HSE06, on an earlier build. HSE06 relaxed those starts. To find two states that a downhill path joins, one charge's structure is then given the other charge and relaxed. Each method relaxed both states at those spins, and followed each along the line through the minima, with closed shells kept unpolarised. Lower electronic states were searched for at both minima's structures, and not at the other points. The points take a looser SCF tolerance than the default, which moved a test's energy by under 0.2 meV. Where the carrier leaves its orbital on the defect, the difference of the two curves is extended as a straight line. Levels have Kumagai and Oba's correction (Phys. Rev. B 89, 195205), and count from that method's own band edges. The ions beyond the cell are added, as a second vibration that a point charge displaces, to the relaxation energies, Huang–Rhys factors, light, barriers and cross-sections. Cross-sections follow Alkauskas, Yan and Van de Walle (Phys. Rev. B 90, 075202), on each method's anharmonic curves. All take HSE06's electron–phonon coupling with the bands within 26 meV of the edge, uncorrected for the cell's charge, and a point charge's Sommerfeld factor at HSE06's harmonic mean mass. That analysis is by our own code. There is no spin–orbit coupling, dispersion term, vibrational entropy or narrowing of the gap by vibrations.", "lab_check": {"result": "This kind missed most of the marks that were set before it was compared with measurements. Only its levels passed. The figures are HSE06's, mostly for Si, Ge and GaN, and no gate oxide or silicon nitride was checked.", "levels": "Passed in HSE06 and DD-r²SCAN, and missed in the other two. 55 of 57 were found, and missed by 0.13 eV on average (10% of the gap), and by up to 0.67. DD-r²SCAN's missed by 0.13, HISS's by 0.18 and r²SCAN's by 0.28. Differences within a host missed by 0.14 eV, which is 90% of their mean size, though those over 0.2 eV had the right sign in 93% of pairs. The only three in oxides (Ga₂O₃ and ZnO) were all about 0.4 eV too shallow (34 to 71% of their depth). HSE06's gaps of GaN and AlN are 8% too narrow, and the other hybrids' 5 to 16% too wide. Oxides' gaps may be further off.", "relaxation_energies": "Missed. 20 were too large by 0.17 eV on average (53% of the measured mean), as an offset and not a factor, and the other hybrids' were larger still. In GaN about 0.07 eV of that comes from how the measured ones are defined. Changes within a host were good to 28%, and those over 0.1 eV had the right sign in 96% of pairs. Ten phonon energies were 37% too low, largely as they leave out the ions beyond the cell.", "light": "Missed. All 16 energies were too low, by 0.45 eV on average (17%; DD-r²SCAN's missed by 12% and HISS's by 11%) and by up to 1.3 in ZnO, though changes over 0.2 eV within a host all had the right sign. Ten widths in GaN were within 11% on average, but their order was unreliable.", "cross_sections": "Missed badly. 30 of 44 got a value. The 16 that release under three times their relaxation energy were off by a median factor of 10, and by up to 10⁵. The other 14 were off by a median factor of about 6,000, and by up to 10¹⁰ or more, nearly all too low, as were all 7 at attractive centres.", "barriers": "Missed. The cross-sections' own had a value for only 11, which missed by 0.02 eV on average, or as much as their size. Of the 16 classical barriers on the curves, 8 were under 0.1 eV, and the rest were 0.12 to 2.3 eV. So a high barrier or a small cross-section here doesn't show that the real capture is slow."}, "known_error": "A random sample, of 69 levels of 25 defects, was repeated in HSE06 in a cell about twice as large, at one k-point. In gaps over 2 eV the levels moved by 0.3% of the gap on average, the relaxation energies by 1.5% of their mean and the barriers by 5% of theirs. In narrower gaps those were 1.3%, 7% and 27%, the last mostly in a few cases. Cross-sections typically moved under twofold, but at worst by over 10⁵ (in Ge). By the later, fuller set of those repeats, about one in nine distances between the minima, and one in seven Huang–Rhys factors, moved by 10% or more. Searching 26 crossings in all coordinates changed their barriers by about 20% of their mean, and lowered 5 by over 0.1 eV. In a small cell, VASP's HSE06 repeated 172 sums of the two relaxation energies to 0.3% of their mean in the wider gaps, and to 0.5% in the narrower. In one more it ended in another electronic state, and was 55% higher. A barrier that rests on an extended curve is rough. Searching 61 defects again, with three times the random moves, found a lower state at 7 of their 183 stable charges (4%).", "definitions": "Q is the mass-weighted distance along the straight line from the higher charge's minimum (x = 0) to the lower's (x = 1). A charge's relaxation energy is its energy at the other's structure above its own minimum. Its phonon energy is from the cell's curvature along Q about that minimum, and its Huang–Rhys factor counts the phonons in its relaxation. A barrier on the curves is the least classical energy at which the two states meet, with the carrier at its band's edge. Tunnelling or a crossing off the line can make a real activation energy far lower, and a repulsive centre's field adds to it. Marcus's is (released − λ)²/4λ, for the mean relaxation energy λ, where the two are within twofold. A capture is inverted if it releases more than the final charge's relaxation energy. Light's energies are vertical ones, between the level and that band's edge. They're given where they lie in the gap and both charges keep the carrier on the defect, and don't show that it glows. A width is at half height, for a Gaussian. It takes one vibration along the line for all those in the cell, and so is narrower than they would give wherever soft and stiff ones both take part. A cross-section is for direct capture by many phonons alone, into one final structure, and is the coefficient over √(3kT/m), with the density-of-states mass. It leaves out capture through excited or hydrogen-like states, other vibrations, Auger capture and light, so a real one can be far larger. The carrier is taken to be in its band, though many oxides trap holes by themselves. A host's atom between the sites, with an empty site beside it, has sometimes just swung aside by about 1 Å, with its bonds whole. A small v is a vacancy.", "notes_with_values_in_HSE06_unless_they_name_another_method": ["In this host HSE06 traps a hole with no defect, about 0.11 eV from its band's edge. So a defect binds one only by as much as its level is deeper than that.", "Some of these results are doubtful; see the notes after them."], "band_gap_eV": {"HSE06": 5.72, "DD-r²SCAN": 6.58, "HISS": 6.58, "r²SCAN": 4.59}, "level_above_valence_band_eV": {"HSE06": 5.12, "DD-r²SCAN": 5.52, "HISS": 5.8, "r²SCAN": 4.23}, "distance_between_the_minima_u½Å": {"HSE06": 3.9, "DD-r²SCAN": 3.88, "HISS": 3.92, "r²SCAN": 3.86}, "longest_move_of_an_atom_Å": {"HSE06": 0.4, "DD-r²SCAN": 0.39, "HISS": 0.4, "r²SCAN": 0.39}, "part_of_each_relaxation_energy_from_ions_beyond_the_cell_eV": 0.28, "states": [{"charge": -1, "net_spin_μB": 0, "structure_in_HSE06": "One N lies 0.43 Å from a 3-fold site of O, with 1 S at 1.72 Å, 3 Hf at 2.13 to 2.23 Å and 5 O at 2.63 to 2.77 Å. One S lies between the sites, with 1 N at 1.72 Å, 6 O at 2.43 to 2.81 Å and 5 Hf at 2.49 to 2.83 Å. Those two atoms are 1.72 Å apart. Only an atom's twelve nearest neighbours are counted, and others may be as near as the last.", "relaxation_energy_eV": {"HSE06": 2.17, "DD-r²SCAN": 2.28, "HISS": 2.44, "r²SCAN": 2.01}, "phonon_energy_meV": {"HSE06": 40, "DD-r²SCAN": 42, "HISS": 43, "r²SCAN": 39}, "Huang_Rhys_factor": {"HSE06": 51.0, "DD-r²SCAN": 51.0, "HISS": 53.0, "r²SCAN": 48.0}}, {"charge": -2, "net_spin_μB": 1, "structure_in_HSE06": "One N lies 0.81 Å from a 3-fold site of O, with 4 Hf at 2.12 to 2.90 Å, 1 S at 2.18 Å and 4 O at 2.45 to 2.72 Å. One S lies between the sites, with 1 N at 2.18 Å, 5 Hf at 2.42 to 2.82 Å and 6 O at 2.52 to 2.88 Å. Those two atoms are 2.18 Å apart. Only an atom's twelve nearest neighbours are counted, and others may be as near as the last.", "relaxation_is_a_rough_one_from_an_extended_curve_in": "HSE06, DD-r²SCAN, HISS and r²SCAN", "relaxation_energy_eV": {"HSE06": 1.6, "DD-r²SCAN": 1.46, "HISS": 1.83, "r²SCAN": 1.45}, "phonon_energy_meV": {"HSE06": 27, "DD-r²SCAN": 28, "HISS": 29, "r²SCAN": 26}, "Huang_Rhys_factor": {"HSE06": 52.0, "DD-r²SCAN": 45.0, "HISS": 57.0, "r²SCAN": 48.0}}], "electron_capture": {"reaction": "S_O–N_i(-1) + e⁻ → S_O–N_i(-2)", "centre": "repulsive", "energy_released_eV": {"HSE06": 0.6, "DD-r²SCAN": 1.06, "HISS": 0.78, "r²SCAN": 0.36}, "barrier_rests_on_an_extended_curve_in": "HSE06, DD-r²SCAN, HISS and r²SCAN", "barrier_on_the_curves_eV": {"DD-r²SCAN": 0.04}, "Marcus's_barrier_eV": {"HSE06": 0.22, "DD-r²SCAN": 0.09, "HISS": 0.22, "r²SCAN": 0.27}, "absorbed_light_that_frees_the_carrier_eV": {"HSE06": 2.78, "DD-r²SCAN": 3.34, "HISS": 3.22, "r²SCAN": 2.37}, "direct_multiphonon_cross_section_at_300_K_cm²": {"HSE06": 6.4e-21, "DD-r²SCAN": 2.3e-18, "HISS": 7.1e-21, "r²SCAN": 5.6e-22}, "its_range_among_the_hybrids_in_decades": 2.6, "in_HSE06": {"coupling_eV_per_u½Å": 0.0051, "coupling_taken_at": "S_O–N_i(-2)", "Sommerfeld_factor_at_300_K": 0.009, "coefficient_at_300_K_cm³_per_s": 6e-14, "cross_section_cm²": {"150 K": 4.8e-23, "450 K": 6.9e-20}, "its_activation_energy_near_300_K_eV": 0.17}}, "hole_capture": {"reaction": "S_O–N_i(-2) + h⁺ → S_O–N_i(-1)", "centre": "attractive", "energy_released_eV": {"HSE06": 5.12, "DD-r²SCAN": 5.52, "HISS": 5.8, "r²SCAN": 4.23}, "barrier_rests_on_an_extended_curve_in": "HSE06 and DD-r²SCAN", "Marcus's_barrier_eV": {"HSE06": 1.38, "DD-r²SCAN": 1.78, "HISS": 1.57, "r²SCAN": 0.9}, "emitted_light_eV": {"HSE06": 2.94, "DD-r²SCAN": 3.24, "HISS": 3.36, "r²SCAN": 2.21}, "its_width_at_0_K_eV": {"HSE06": 0.64, "DD-r²SCAN": 0.65, "HISS": 0.68, "r²SCAN": 0.61}, "doubts_on_the_cross_section": "An attractive centre often captures much faster through its hydrogen-like states.", "direct_multiphonon_cross_section_at_300_K_cm²": {"HSE06": "under 1e-24", "DD-r²SCAN": "under 1e-24", "HISS": "under 1e-24", "r²SCAN": 3.9e-23}, "in_HSE06": {"coupling_eV_per_u½Å": 0.017, "coupling_taken_at": "S_O–N_i(-2)", "Sommerfeld_factor_at_300_K": 30.0}}, "agreement_between_methods": {"the_level_lies": {"in the gap's upper half": "HSE06, DD-r²SCAN, HISS and r²SCAN"}, "the_lower_barrier_on_the_curves_is": {"the electron's": "HSE06, DD-r²SCAN, HISS and r²SCAN"}, "the_electron's_capture_is": {"not inverted": "HSE06, DD-r²SCAN, HISS and r²SCAN"}, "the_hole's_capture_is": {"inverted": "HSE06, DD-r²SCAN, HISS and r²SCAN"}, "range_of_λ_among_the_hybrids_as_percent_of_its_mean": 14}, "atoms_in_HSE06": {"orbital_that_takes_the_carrier": "By Löwdin's projections at x = 0.5 and one k-point, which can make like atoms differ, it has 32% on N1 (mostly p), 22% on S1 (mostly p), 8% on Hf2 (mostly d) and 7% on Hf6 (mostly d), and 2% on the half of the atoms that is furthest from the defect.", "bonds_and_near_distances_that_change_most_Å_from_-1_to_-2": ["N1–S1 1.722 → 2.181", "Hf7–N1 3.343 → 2.898", "Hf6–S1 2.963 → 2.821", "Hf5–S1 2.832 → 2.942", "O9–Hf1 2.184 → 2.278", "O10–Hf3 2.183 → 2.268"], "columns": "atom | place at x = 0, in Å from the defect's middle | move to x = 1, in Å | moments at x = 0 and 1, in μB | Bader charges likewise", "nearest_atoms": ["N1 | 0.41 0.57 -0.50 | 0.15 0.26 -0.26 | 0.00 0.48 | -1.42 -1.38", "S1 | -0.41 -0.57 0.50 | 0.08 -0.08 0.07 | 0.00 0.20 | -0.36 -0.93", "Hf1 | -1.04 1.84 0.41 | 0.09 -0.07 -0.04 | 0.00 0.04 | 2.67 2.64", "Hf2 | 1.99 -0.87 -0.12 | -0.02 0.08 -0.04 | 0.00 0.04 | 2.67 2.63", "Hf3 | -0.54 -0.39 -2.27 | 0.02 0.04 0.07 | 0.00 0.01 | 2.73 2.69", "O3 | 0.67 1.03 -3.07 | 0.04 -0.09 -0.13 | 0.00 0.03 | -1.35 -1.34", "Hf4 | -1.39 -0.38 2.94 | -0.01 -0.04 -0.01 | 0.00 0.03 | 2.72 2.72", "O4 | -1.73 -2.12 -1.18 | -0.02 0.04 0.02 | 0.00 0.00 | -1.41 -1.41", "O5 | 1.15 -1.52 -1.97 | 0.00 -0.01 0.00 | 0.00 0.00 | -1.36 -1.36", "O6 | -2.14 0.70 -1.31 | -0.03 0.00 0.01 | 0.00 0.00 | -1.41 -1.42", "O7 | 0.67 2.96 0.73 | 0.00 0.04 0.04 | 0.00 0.00 | -1.35 -1.35", "O8 | -0.36 1.33 2.43 | 0.01 -0.02 0.00 | 0.00 0.00 | -1.36 -1.36", "Hf5 | -3.16 -0.84 -0.11 | -0.03 -0.01 0.02 | 0.00 0.00 | 2.75 2.76", "Hf6 | -0.93 -3.48 0.30 | 0.03 0.08 0.03 | 0.00 0.04 | 2.76 2.73", "Hf7 | 2.35 2.16 -2.71 | -0.05 -0.04 0.03 | 0.00 0.04 | 2.77 2.77", "Hf8 | 1.49 -3.04 2.48 | 0.03 0.01 -0.01 | 0.00 0.00 | 2.75 2.74", "O9 | -2.12 3.36 1.56 | 0.01 -0.01 -0.01 | 0.00 0.00 | -1.41 -1.41", "O10 | -1.20 -1.89 -3.71 | -0.01 -0.01 0.00 | 0.00 0.00 | -1.41 -1.42"]}, "curves_in_HSE06": {"columns": "x | Q in u½Å | the cell's energy in eV above its own minimum, of S_O–N_i(-1) | of S_O–N_i(-2). Brackets mark a point that the curve leaves out, as one charge's electrons are changing their state there or before it, and a dash one that wasn't obtained.", "points": ["-0.76 | -2.97 | 2.657 | –", "-0.60 | -2.32 | 1.447 | –", "-0.42 | -1.64 | 0.638 | –", "-0.24 | -0.94 | 0.191 | (1.078)", "0.00 | 0.00 | 0.000 | (0.841)", "0.25 | 0.97 | 0.158 | (0.600)", "0.50 | 1.95 | 0.567 | 0.309", "0.75 | 2.92 | 1.160 | 0.083", "1.00 | 3.90 | 1.889 | 0.000", "1.33 | 5.18 | 2.994 | 0.148", "1.66 | 6.48 | 4.211 | 0.591", "2.03 | 7.91 | (5.550) | 1.363", "2.47 | 9.64 | (7.145) | 2.565"]}, "host_crystal": {"primitive_cell_Å": ["5.1136 0.0000 -0.0068", "0.0000 5.1816 0.0000", "-0.8647 0.0000 5.2237"], "supercell_matrix": [[-1, 2, -1], [1, 2, 1], [2, -1, -1]], "nearest_image_Å": 12.4, "means_over_directions_in_r²SCAN": {"optical_permittivity": 4.55, "static_permittivity": 17.6, "mean_longitudinal_optical_phonon_meV": 83}, "masses_of_one_band_and_valley_in_HSE06": {"electron": {"density_of_states": 1.6, "harmonic_mean": 1.3}, "hole": {"density_of_states": 3.1, "harmonic_mean": 2.7}}}, "notes_on_the_results": {"notes_with_values_in_HSE06_unless_they_name_another_method": ["In S_O–N_i(-1), S has left its site.", "The search for starts, in HSE06 or r²SCAN, met a state well under its own lowest S_O–N_i(-1), at this charge or another, in which the host had rearranged further or another defect had formed. That state wasn't taken as a start.", "In S_O–N_i(-1) an atom has taken another's site.", "In S_O–N_i(-2), S has left its site.", "In HSE06, HISS and r²SCAN the curves leave out one or more points at or between the minima, from where the energy or slope breaks from their trend, so barriers beyond that are less sure."]}, "run_times": ["HSE06 relaxation and search for lower electronic states in our DFT code, 3 runs (145 atoms): 33 to 46 s each on one H100.", "HSE06 in our DFT code: both charges' relaxations, the points of both curves, and the searches for lower electronic states (145 atoms): 240 s on one H100.", "HSE06 relaxation of the perfect supercell, and band edges in the primitive cell, in our DFT code (144 atoms): 19 s on one H200.", "HSE06 electron–phonon couplings with the band edges in our DFT code (145 atoms): 192 s on one H100.", "DD-r²SCAN in our DFT code: both charges' relaxations, the points of both curves, and the searches for lower electronic states (145 atoms): 297 s on one H100.", "DD-r²SCAN relaxation of the perfect supercell, and band edges in the primitive cell, in our DFT code (144 atoms): 17 s on one H200.", "HISS in our DFT code: both charges' relaxations, the points of both curves, and the searches for lower electronic states (145 atoms): 301 s on one H100.", "HISS relaxation of the perfect supercell, and band edges in the primitive cell, in our DFT code (144 atoms): 49 s on one H200.", "r²SCAN in our DFT code: both charges' relaxations, the points of both curves, and the searches for lower electronic states (145 atoms): 1,415 s on 32 vCPUs (AMD EPYC 9755).", "r²SCAN relaxation of the perfect supercell, and band edges in the primitive cell, in our DFT code (144 atoms): 20 s on 32 vCPUs (AMD EPYC)."]}